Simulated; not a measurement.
{"reaction": "[B(OH)₄]⁻ + H₃PO₄ ⇌ [B(HPO₄)(OH)₂]⁻ + 2 H₂O", "what": "Exchange of hydroxide, oxide or water for H₃PO₄, to give B(III) with 1 × phosphate, at a net charge of −1", "ligand": {"name": "phosphate", "as_a_neutral_molecule": "H₃PO₄", "SMILES_without_its_movable_protons,_and_with_its_donors_numbered": "[O-:1]P([O-:2])([O-:3])=[O:4]"}, "about": "An equilibrium in water at 25 °C and infinite dilution, of the sort that decides what wet etches, cleans and polishes dissolve and keep in solution. A complex here has one central atom, and is given in its lowest form found, with whatever number of bound waters that has. Ions and ligands are crossed to fill series, so many of these species would really precipitate, polymerise or react further, or form too slowly to be seen, and none of that is considered.", "series": ["Exchange of hydroxide, oxide or water for H₃PO₄, to give M(III) with 1 × phosphate, at a net charge of −1", "Exchange of hydroxide, oxide or water for L, with a charge of 0, to give B(III) with 1 × L, at a net charge of −1", "Exchange of hydroxide, oxide or water for H₃PO₄, to give B(III) with n × phosphate, at a net charge of −1", "Exchange of hydroxide, oxide or water for H₃PO₄, to give B(III) with 1 × phosphate, at a net charge of q"], "method": {"solvent": "There are two models of the water, both inside a continuum. The fuller one gives each solute 12 explicit outer waters, beyond any that are bound to its centre. The other has no outer waters. The continuum has no hydrogen bonds, and hydrates small or highly charged ions too weakly, so without outer waters a reaction that neutralises charge is often too favourable by many powers of ten.", "structures": "The learned potential OrbMol-v2, with a cheap continuum and corrections from DFT, searched the number of bound waters, the donors, the protons' places, the shape and the conformation. The lowest forms were then relaxed in B3LYP-D4 by PySCF, in C-PCM water with SMD's radii, with def2-SVP on H to F, def2-TZVP on heavier atoms (less the main groups' f functions), and diffuse functions on N, chalcogens and halogens. They were ranked by their free energy in ωB97M-V, the main method, less 8 kJ/mol for each bound water, which is our estimate of its gain from outer waters. The lowest was given outer waters, as were any close second and any likely form with one or two more bound waters, which may last only among outer ones. The lowest of those was then taken, by that method and the potential's vibrations, or by DFT's own where those were in doubt. It's used in every method. The model with no outer waters uses the form from which that cluster was begun, which needn't be its own lowest. Except under its clusters, a species is described below as it is with no outer waters.", "outer_waters": "The learned potential searched about 250 arrangements of the outer waters on that form, and B3LYP-D4 relaxed the whole of the likeliest cluster in which the solute keeps its protons and ligands. Its vibrations are from one-sided differences of DFT's forces, less the potential's estimate of their anharmonic error. A solute X has the chemical potential of X(H₂O)₁₂, less that of (H₂O)₁₂ at a twelfth of the liquid's concentration. One minimum so stands for the liquid's many arrangements. Bound waters may come off as it relaxes, which leaves more than 12 outer ones, and those further ones are subtracted at water's own chemical potential. The solute's conformation isn't searched again among the waters, so it may keep an inner hydrogen bond that they would really open. A free ligand, or an ion with only water's ligands, usually has the mean of two or three independent searches. Any CCSD(T) value with outer waters is ωB97M-V's, plus what CCSD(T) changes in the reaction without them, in which each proton is for this counted as H₃O⁺ less H₂O. There is none if a species has another form among the waters.", "free_energies": "All methods share the terms for nuclear motion: a rigid rotor with B3LYP-D4's unscaled harmonic vibrations, from differences of its forces, with Grimme's free-rotor entropy for modes under about 100 cm⁻¹. Small imaginary wavenumbers, which waters' nearly free turns often give, count as real. The terms include the spin's multiplicity and the symmetry number, which for a complex and its clusters is that of its donors on the nearest ideal polyhedron, halved if it's chiral and its ligand isn't. A linear complex has the whole molecule's, if that is larger. Other forms, conformers and orbital degeneracy aren't counted. Solutes are at 1 mol/L, and water is the pure liquid.", "energies": "Final energies are single points by PySCF, in the def2-TZVPD basis with density fitting, in SMD's continuum of water at 25 °C, with SMD18's radii for Br and I and at least 2 Å for each metal. Elements past Kr have def2's scalar-relativistic core potentials, and there is no other relativity, no spin–orbit coupling and no counterpoise correction. The second continuum is C-PCM, with 1.2 times the van der Waals radii (1.32 Å for H, and at least 2.4 Å for metals) and no surface tensions. The values in a vacuum are on the same structures. There most ions with two or more negative charges don't bind their last electrons, which only the basis holds in. CCSD(T) is a composite estimate of its basis limit in a vacuum, with ωB97M-V's solvation energy added: Hartree–Fock in quadruple zeta, MP2's correlation extrapolated from triple and quadruple zeta (both by PySCF), and Psi4's DLPNO-CCSD(T) less its local MP2 in triple zeta, with its normal cut-offs, but for a tight one on pairs and looser ones on triples. The bases are jun-cc-pV(n+d)Z for H, B to F and Al to Cl, cc-pwCVnZ for the d block, and aug-cc-pwCVnZ less its highest diffuse shell for the heavier p block, with core potentials from Cu on. The d block's outer cores and the heavier p block's d shells are correlated, and other cores are frozen. On 14 small reactions of ours, the local approximation was 0.014 eV (0.6% of their mean size) from canonical CCSD(T) on average, and at most 0.04 eV (3%), and bound every complex a little too weakly.", "water": "With outer waters, a water molecule's chemical potential is the step from (H₂O)₁₂ to (H₂O)₁₃, by the means of about 16 searches of each. Without them, it's that of one molecule in the continuum, at 55.34 mol/L.", "properties": "Charges, spins and Wiberg's bond orders are of ωB97M-V's orbitals in SMD, in intrinsic atomic orbitals that are built on the free atoms' Hartree–Fock orbitals. The frontier levels are that calculation's too, where the lowest empty one is often a diffuse state, and the dipole is about the centre of mass.", "tests": "Of 464 species that were searched again with twice the starts, 13 came out over 14 kJ/mol lower with outer waters, which is 2.5 powers of ten in a constant, and 13 as much higher. The largest fall was 25 kJ/mol. Of 925 searches of outer waters on ions that had several, 1 ended over 25 kJ/mol above their middle one, or the lower of two. Such a stray is left out, but wouldn't be noticed in a complex with a ligand, which nearly always has only one. In 189 reactions with no outer waters, ωB97M-V/def2-QZVPPD was 2.9 kJ/mol from the main method on average (4.2% of their free energies' mean size). In 189 reactions with no outer waters, ωB97M-V by Psi4 was 0.9 kJ/mol from the main method on average (1.3% of their free energies' mean size).", "runs": "The runs below include those on rival forms, whose warnings needn't apply to the forms that are used."}, "results": [{"model": "with 12 outer waters", "equation": "[B(OH)₄]⁻ + H₃PO₄ ⇌ [B(HPO₄)(OH)₂]⁻ + 2 H₂O", "known_error": "We found too few measured constants of this sort to check it. As a rough guide, this is the check of our binding constants. Against 553 binding constants that were measured, or follow from measured constants, ωB97M-V's values with 12 outer waters were 2.5 powers of ten off on average (50% of their mean size), with a mean error of +1.8.", "scatter": "Independent searches of one solute's outer waters scatter by about 6 kJ/mol, which here is a standard deviation of about 1.3 in the value.", "log₁₀ K of exchange": {"ωB97M-V": 5.6, "PBE0-D3(BJ)": 5.6, "r²SCAN-D4": 3.7, "CCSD(T)": 6.5}, "agreement": "The 4 methods agree in sign, and span 2.8, or 50% of ωB97M-V's value. They share the structures and the model of the water, whose errors aren't in that spread."}, {"model": "with no outer waters", "equation": "[B(OH)₄]⁻ + H₃PO₄ ⇌ [B(HPO₄)(OH)₂]⁻ + 2 H₂O", "known_error": "We found too few measured constants of this sort to check it. As a rough guide, this is the check of our binding constants. Against 553 binding constants that were measured, or follow from measured constants, ωB97M-V's values with no outer waters were 9.3 powers of ten off on average (185% of their mean size), with a mean error of +9.3.", "log₁₀ K of exchange": {"ωB97M-V": 12.2, "PBE0-D3(BJ)": 12.7, "r²SCAN-D4": 12.4, "LC-ωPBE-D3(BJ)": 12.2, "CCSD(T)": 13.1}, "agreement": "The 5 methods agree in sign, and span 0.9, or 7% of ωB97M-V's value. They share the structures and the model of the water, whose errors aren't in that spread.", "in_another_continuum": {"ωB97M-V in C-PCM": 14.0}}], "free_energy's_parts_kJ_per_mol": {"ωB97M-V energy in a vacuum": -104.2, "ωB97M-V SMD solvation": 48.3, "B3LYP-D4 nuclear motion, with spin and symmetry": -13.6, "total with no outer waters": -69.5, "ωB97M-V change to the model with outer waters": 37.9, "total with 12 outer waters": -31.7}, "species": [{"species": "[B(OH)₄]⁻", "spin": "singlet", "coordination_number": 4, "shape": "tetrahedral", "bonds_to_the_centre": [{"donor": "OH", "B3LYP-D4_lengths_Å": [1.48, 1.48, 1.48, 1.48], "ωB97M-V_bond_orders": [0.77, 0.77, 0.77, 0.77]}], "ωB97M-V_charges_e": {"B": 0.91, "OH, on average": -0.48}, "most_positive_proton": {"on": "O", "ωB97M-V_charge_e": 0.384, "B3LYP-D4_bond_length_Å": 0.967}, "ωB97M-V_levels_eV": {"highest filled": -10.084, "lowest empty": 0.796}, "ωB97M-V_dipole_D": 0.01, "ωB97M-V_SMD_solvation_energy_kJ_per_mol": -315.7, "CCSD_T1_diagnostic": 0.0123, "B3LYP-D4_zero_point_energy_kJ_per_mol": 156.0, "symmetry_number": 12, "searched": {"relaxations by the learned potential": 264, "constitutions ranked by DFT": 6, "forms that DFT began to relax": 6}, "other_forms": [{"form": "[BO(OH)₂]⁻", "spin": "singlet", "shape": "trigonal planar", "donors": {"O": 1, "OH": 2}, "free_energy_above_it_with_no_outer_waters_kJ_per_mol": {"ωB97M-V": 9.2, "PBE0-D3(BJ)": 8.3, "r²SCAN-D4": 9.7, "LC-ωPBE-D3(BJ)": 10.6}}], "its_clusters_with_outer_waters": [{"hydrogen_bonds_given_to_the_outer_waters": 3, "hydrogen_bonds_taken_from_them": 6, "ωB97M-V_charge_on_them_e": -0.33, "B3LYP-D4_bonds_to_the_centre_Å": {"OH": [1.469, 1.471, 1.481, 1.496]}, "ωB97M-V_chemical_potential_less_that_with_no_outer_waters_kJ_per_mol": -11.4}, {"hydrogen_bonds_given_to_the_outer_waters": 3, "hydrogen_bonds_taken_from_them": 7, "ωB97M-V_charge_on_them_e": -0.38, "B3LYP-D4_bonds_to_the_centre_Å": {"OH": [1.473, 1.48, 1.481, 1.485]}, "ωB97M-V_chemical_potential_less_that_with_no_outer_waters_kJ_per_mol": -9.9}, {"hydrogen_bonds_given_to_the_outer_waters": 4, "hydrogen_bonds_taken_from_them": 7, "ωB97M-V_charge_on_them_e": -0.36, "B3LYP-D4_bonds_to_the_centre_Å": {"OH": [1.469, 1.482, 1.483, 1.484]}, "ωB97M-V_chemical_potential_less_that_with_no_outer_waters_kJ_per_mol": -12.1}]}, {"species": "H₃PO₄", "spin": "singlet", "the_ligands'_movable_protons_are_on": {"phosphoryl O": 3}, "most_positive_proton": {"on": "O", "ωB97M-V_charge_e": 0.447, "B3LYP-D4_bond_length_Å": 0.974}, "ωB97M-V_most_negative_donor's_charge_e": -1.07, "ωB97M-V_levels_eV": {"highest filled": -11.411, "lowest empty": 0.732}, "ωB97M-V_dipole_D": 5.22, "ωB97M-V_SMD_solvation_energy_kJ_per_mol": -77.8, "CCSD_T1_diagnostic": 0.0125, "B3LYP-D4_zero_point_energy_kJ_per_mol": 125.3, "symmetry_number": 1, "searched": {"relaxations by the learned potential": 176, "constitutions ranked by DFT": 1, "forms that DFT began to relax": 5}, "its_clusters_with_outer_waters": [{"hydrogen_bonds_given_to_the_outer_waters": 3, "hydrogen_bonds_taken_from_them": 3, "ωB97M-V_charge_on_them_e": 0.23, "ωB97M-V_chemical_potential_less_that_with_no_outer_waters_kJ_per_mol": -22.8}, {"hydrogen_bonds_given_to_the_outer_waters": 3, "hydrogen_bonds_taken_from_them": 5, "ωB97M-V_charge_on_them_e": 0.2, "ωB97M-V_chemical_potential_less_that_with_no_outer_waters_kJ_per_mol": -31.6}, {"hydrogen_bonds_given_to_the_outer_waters": 3, "hydrogen_bonds_taken_from_them": 4, "ωB97M-V_charge_on_them_e": 0.23, "ωB97M-V_chemical_potential_less_that_with_no_outer_waters_kJ_per_mol": -32.0}]}, {"species": "[B(HPO₄)(OH)₂]⁻", "spin": "singlet", "coordination_number": 3, "shape": "trigonal planar", "bonds_to_the_centre": [{"donor": "phosphoryl O of HPO₄", "B3LYP-D4_lengths_Å": [1.391], "ωB97M-V_bond_orders": [0.92]}, {"donor": "OH", "B3LYP-D4_lengths_Å": [1.362, 1.367], "ωB97M-V_bond_orders": [1.03, 1.01]}], "ωB97M-V_charges_e": {"B": 0.98, "HPO₄": -1.3, "OH, on average": -0.34}, "the_ligands'_movable_protons_are_on": {"phosphoryl O": 1}, "most_positive_proton": {"on": "O", "ωB97M-V_charge_e": 0.428, "B3LYP-D4_bond_length_Å": 0.972}, "ωB97M-V_levels_eV": {"highest filled": -10.405, "lowest empty": 0.678}, "ωB97M-V_dipole_D": 6.91, "ωB97M-V_SMD_solvation_energy_kJ_per_mol": -283.6, "CCSD_T1_diagnostic": 0.0135, "B3LYP-D4_zero_point_energy_kJ_per_mol": 161.0, "symmetry_number": 2, "searched": {"relaxations by the learned potential": 220, "constitutions ranked by DFT": 12, "forms that DFT began to relax": 9}, "other_forms": [{"form": "[B(H₂PO₄)(OH)₃]⁻", "spin": "singlet", "shape": "tetrahedral", "donors": {"phosphoryl O of H₂PO₄": 1, "OH": 3}, "the_ligands'_movable_protons_are_on": {"phosphoryl O": 2}, "free_energy_above_it_with_no_outer_waters_kJ_per_mol": {"ωB97M-V": 19.4, "PBE0-D3(BJ)": 19.9, "r²SCAN-D4": 17.9, "LC-ωPBE-D3(BJ)": 18.5}}, {"form": "[B(HPO₄)(OH)₂(H₂O)]⁻", "spin": "singlet", "shape": "tetrahedral", "donors": {"phosphoryl O of HPO₄": 1, "H₂O": 1, "OH": 2}, "the_ligands'_movable_protons_are_on": {"phosphoryl O": 1}, "free_energy_above_it_with_no_outer_waters_kJ_per_mol": {"ωB97M-V": 32.3, "PBE0-D3(BJ)": 32.6, "r²SCAN-D4": 29.2, "LC-ωPBE-D3(BJ)": 31.5}}], "B3LYP-D4_atoms_Å": "B 0.000 0.000 0.000; O 0.181 1.378 -0.035; P -0.381 2.504 0.998; O -0.857 3.664 0.201; O 0.966 2.985 1.742; O -1.294 1.813 1.971; O -0.763 -0.614 0.946; O 0.604 -0.773 -0.952; H -1.139 0.076 1.545; H 1.127 -0.258 -1.585; H 1.318 2.337 2.375", "forms_compared_with_outer_waters": {"about": "Each is from its own search, and as DFT left it. Their free energies are by ωB97M-V and the learned potential's vibrations, and are unsure by about 10 kJ/mol. ", "forms": [{"form": "[B(HPO₄)(OH)₂]⁻", "spin": "singlet", "shape": "trigonal planar", "donors": {"phosphoryl O of HPO₄": 1, "OH": 2}, "the_ligands'_movable_protons_are_on": {"phosphoryl O": 1}, "free_energy_kJ_per_mol": 0}, {"form": "[B(H₂PO₄)(OH)₃]⁻", "spin": "singlet", "shape": "tetrahedral", "donors": {"phosphoryl O of H₂PO₄": 1, "OH": 3}, "the_ligands'_movable_protons_are_on": {"phosphoryl O": 2}, "free_energy_kJ_per_mol": 20}]}, "its_clusters_with_outer_waters": [{"hydrogen_bonds_given_to_the_outer_waters": 2, "hydrogen_bonds_taken_from_them": 7, "ωB97M-V_charge_on_them_e": -0.19, "B3LYP-D4_bonds_to_the_centre_Å": {"phosphoryl O of HPO₄": [1.392], "OH": [1.36, 1.363]}, "ωB97M-V_chemical_potential_less_that_with_no_outer_waters_kJ_per_mol": -20.1}], "the_first_cluster's_B3LYP-D4_atoms_Å": "B 0.000 0.000 0.000; O 0.491 1.260 -0.330; P 0.027 2.735 0.097; O -0.029 3.530 -1.182; O 1.188 3.256 1.033; O -1.229 2.633 0.922; O -0.987 -0.179 0.924; O 0.537 -1.076 -0.635; H -1.312 0.684 1.250; H 1.175 -0.812 -1.358; H 2.096 3.387 0.575; O -3.582 2.063 -0.412; H -4.275 2.624 -0.033; H -2.772 2.270 0.111; O -2.356 3.228 -2.648; H -1.520 3.405 -2.158; H -2.918 2.795 -1.967; O 2.784 4.246 -4.245; H 2.303 4.768 -4.905; H 2.165 3.513 -3.995; O -2.214 5.024 1.852; H -1.918 4.130 1.550; H -2.558 4.885 2.747; O 0.404 5.999 1.774; H 0.831 5.127 1.682; H -0.549 5.764 1.867; O 3.108 5.595 -1.843; H 2.207 5.900 -1.575; H 2.983 5.162 -2.721; O 0.529 6.214 -1.045; H 0.262 5.271 -1.161; H 0.513 6.317 -0.067; O 1.156 2.250 -3.335; H 0.779 2.699 -2.541; H 0.359 2.028 -3.876; O 3.454 3.567 -0.135; H 3.376 4.338 -0.769; H 4.158 3.808 0.486; O -0.478 -3.678 -0.461; H 0.187 -4.260 -0.858; H -0.093 -2.777 -0.534; O -1.235 1.721 -4.616; H -1.480 0.789 -4.513; H -1.745 2.202 -3.911; O 2.168 -0.199 -2.565; H 1.812 0.682 -2.850; H 2.179 -0.740 -3.369"}], "run_times": ["a search by a learned potential (OrbMol-v2, with a cheap continuum), with single points by B3LYP-D4 in C-PCM water in PySCF, 3 runs (3 to 9 atoms): 18 to 64 s each on 8 vCPUs (AMD EPYC).", "relaxation of the likeliest forms by B3LYP-D4 in C-PCM water, in PySCF, 3 runs (3 to 9 atoms): 17 to 141 s each on 4 vCPUs (AMD EPYC).", "a search by a learned potential (OrbMol-v2, with a cheap continuum), with single points and forces by B3LYP-D4 in C-PCM water in PySCF (9 atoms): 67 s on 8 vCPUs (AMD EPYC).", "vibrations by B3LYP-D4 in C-PCM water, in PySCF, 5 runs (3 to 11 atoms): 5 to 168 s each on 4 vCPUs (AMD EPYC).", "def2-TZVPD single points in PySCF, in four functionals in SMD water, and in ωB97M-V also in C-PCM and a vacuum, 13 runs (3 to 14 atoms): 11 to 278 s each on 4 vCPUs (AMD EPYC, Intel Xeon).", "a search of outer waters by a learned potential (OrbMol-v2, with a cheap continuum), 8 runs (44 to 50 atoms): 655 to 912 s each on 32 vCPUs (AMD EPYC).", "relaxation with outer waters by B3LYP-D4 in C-PCM water, in PySCF, 8 runs (44 to 50 atoms): 331 to 872 s each on 16 vCPUs (AMD EPYC, Intel Xeon).", "vibrations with outer waters by B3LYP-D4 in C-PCM water, in PySCF, 8 runs (44 to 47 atoms): 1,026 to 1,868 s each on 32 vCPUs (AMD EPYC, Intel Xeon).", "def2-TZVPD single points in PySCF, in three functionals in SMD water, 8 runs (44 to 50 atoms): 496 to 795 s each on 16 vCPUs (AMD EPYC, Intel Xeon).", "a search by a learned potential (OrbMol-v2, with a cheap continuum), with single points and forces by B3LYP-D4 in C-PCM water in PySCF (14 atoms): 148 s on 16 vCPUs (AMD EPYC).", "relaxation of the likeliest forms by B3LYP-D4 in C-PCM water, in PySCF (14 atoms): 338 s on 8 vCPUs (AMD EPYC).", "vibrations by B3LYP-D4 in C-PCM water, in PySCF, 2 runs (14 atoms): 165 to 169 s each on 16 vCPUs (AMD EPYC)."]}